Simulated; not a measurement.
{"formula": "AgZr2(PO4)3", "space_group": "R-3c", "property": "spin–orbit splittings at the band edges", "method": {"name": "r²SCAN with spin–orbit coupling", "program": "dft", "known_error": "In our tests on 11 semiconductors with no atom heavier than tellurium, r²SCAN's split-off energies were typically 5% under the measured ones (in Carrier and Wei, arXiv:cond-mat/0403409), while its gaps are usually too narrow, and its spin splittings have had only one test against measurement (Sakano et al., arXiv:1205.3005)."}, "notes": ["The bands, and so the gap, were made self-consistent with spin–orbit coupling, with no atom moved.", "The crystal has an inversion, which with time reversal keeps every level twofold, so no band's spins are split.", "The remaining notes are on the crystal's structure and ground state.", "r²SCAN puts Cu's and Ag's filled d levels too high, so such a compound's gap is typically 0.8 to 1.5 eV too narrow, and can close."], "structure": {"cell": {"a": 8.877, "c": 22.802}, "sites": [["Ag", "6b", 0, 0, 0], ["Zr", "12c", 0, 0, 0.1449], ["P", "18e", 0.2896, 0, 0.25], ["O", "36f", 0.0156, 0.1992, 0.1951], ["O", "36f", 0.0248, 0.1957, 0.9127]], "relaxed_in": "r²SCAN", "starting_structure": "a calculated one from the Materials Cloud three-dimensional crystals database, as copied in the data set Massive Atomic Diversity"}, "values": {"r²SCAN_gap_without_the_coupling_eV": 4.42, "r²SCAN_gap_with_the_coupling_eV": 4.35, "valence_top_at": "Γ", "conduction_bottom_at": "Γ", "valence_spin_splitting_meV": 0, "valence_spin_splitting_coefficient_α_eV_Å": 0, "conduction_spin_splitting_meV": 0, "conduction_spin_splitting_coefficient_α_eV_Å": 0}, "ground_state": {"method": "r²SCAN", "program": "dft", "energy_above_hull_meV_per_atom": 0, "magnetic_order": "none"}, "notes_on_the_results": {"notes": ["Without the coupling, neither edge is a threefold level that lies clear of the other bands, so no split-off energy is given."]}, "run_times": {"this_property": ["r²SCAN+SOC single point with band energies (36 atoms, 25 k-points, with a search for the band edges over many further k-points): 21 s on 16 vCPUs (AMD EPYC)."]}}